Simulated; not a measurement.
{"formula": "CuAlS2", "space_group": "I-42d", "property": "relaxed structure and ground state", "method": {"name": "OFR2", "program": "VASP 6.6.1", "in_general": "The crystal is relaxed with density functional theory in VASP, a plane-wave PAW code, using OFR2, a meta-GGA functional that takes the density's Laplacian in place of the orbitals' kinetic energy, with spin. DFT starts from a learned potential's guess (PET-MAD or PET-OMat) where that lies near the starting structure, and from the starting structure too where the guess goes far. A few collinear magnetic orders are tried wherever a moment survives, and the relaxation keeps the starting symmetry unless such an order lowers it. All this is at 0 K, for perfectly ordered crystals, without zero-point energy, spin–orbit coupling, a Hubbard U or long-range dispersion forces. VASP gives the energies, forces and stresses, and our own optimiser moves the atoms and the cell, with the stress corrected for the finite cutoff. In our tests 14 of 17 magnets with up to four atoms gave a result, for 4 to 38 core-hours each, and most larger ones hadn't after three hours on 16 CPUs. Its stress missed its energy's slope by enough to move the volumes of elemental H, Mn and Fe by 4 to 5%, and its forces on Zr were noisy by up to 0.08 eV/Å. Two elements that it doesn't take here converged in it to energies that seem too low by over 0.1 eV per atom, and a compound could do the same.", "caveats": ["In our tests this functional took one or more elements, which it isn't run on, to energies that seem too low by over 0.1 eV per atom. A compound could do the same."]}, "structure": {"cell": {"a": 5.27, "c": 10.453}, "sites": [["Cu", "4a", 0, 0, 0], ["Al", "4b", 0, 0, 0.5], ["S", "8d", 0.2542, 0.25, 0.125]], "relaxed_in": "OFR2", "starting_structure": "a measured one from the Crystallography Open Database", "before_relaxation": {"space_group": "I-42d", "cell": {"a": 5.334, "c": 10.444}, "sites": [["Cu", "4a", 0, 0, 0], ["Al", "4b", 0, 0, 0.5], ["S", "8d", 0.268, 0.25, 0.125]]}}, "values": {"volume_Å3_per_atom": 18.15, "density_g_per_cm3": 3.54, "formation_energy_eV_per_atom": -0.866, "band_gap_eV": 1.93, "least_direct_gap_eV": 1.93, "magnetic_order": "none"}, "measured": ["Measured at an unlisted temperature: a = 5.334 Å and c = 10.444 Å (Brandt et al., Solid State Communications, 1973; COD 9009930). The relaxed volume is 2.3% smaller. In the measured cell, the relaxed fractional coordinates put every atom within 0.08 Å of its measured place."], "notes_on_the_results": {"notes": ["Relaxed CuAlS₂: space group I-42d, 8 atoms in the primitive cell, 18.15 Å³ per atom, 3.54 g/cm³", "Neighbours: Cu has 4 S at 2.29 Å [CuS₄ tetrahedron]. Al has 4 S at 2.26 Å [AlS₄ tetrahedron]. S has 2 Al at 2.26 Å and 2 Cu at 2.29 Å. The shortest Cu–Cu distance is 3.71 Å, Cu–Al 3.71 Å and Al–Al 3.71 Å.", "Formation energy: −0.866 eV per atom, from fcc Cu (space group Fm-3m), fcc Al (space group Fm-3m) and orthorhombic S₈ (space group Fddd).", "Magnetism: no moments survive from a start with parallel spins.", "Band gap (OFR2): 1.93 eV, direct, at Γ."]}, "run_times": {"this_calculation": ["VASP, OFR2 single point, 2 runs (8 atoms): 74 s (32 k-points, spin-polarised, light settings) and 1.9 min (147 k-points) on 4 vCPUs (AMD EPYC).", "The learned potential PET-OMat, finite-difference Hessian to precondition DFT's relaxation (8 atoms): 9 s on 4 vCPUs (AMD EPYC).", "VASP, OFR2 relaxation (8 atoms, 32 k-points, 3 steps): 2.5 min on 4 vCPUs (AMD EPYC).", "VASP, OFR2 single point with band energies (8 atoms, 75 k-points, bands at 58 k-points): 3.7 min on 4 vCPUs (AMD EPYC).", "Together these used 38 vCPU-minutes."]}}